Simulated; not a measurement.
{"formula": "Sr2ZnFeO6", "space_group": "Fm-3m", "property": "magnetic moments under pressure", "method": {"name": "r²SCAN+U (U = 2.5 eV on Fe), from cells of slightly less and more volume with the shape and atoms relaxed, at 0 K", "program": "dft", "known_error": "In our tests of r²SCAN on three strongly magnetic metals, the net moment's fall with pressure was within 12% of the measured one in two of them, but three times too small in YFe₂, and in 29 crystals whose d ln m/d ln V was 1 or more, another meta-GGA found no magnetic order in half, and typically differed by a factor of two in the rest."}, "notes": ["The remaining notes are on the crystal's structure and ground state.", "r²SCAN+U can choose the wrong magnetic order, or give one to a crystal that really has none."], "caution": "The crystal's structure or ground state is in some doubt; see the notes after the results.", "values": {"log_moment_slope_with_log_volume": 0.64, "hydrostatic_bulk_modulus_GPa": 141}, "structure": {"cell": {"a": 7.744}, "sites": [["Sr", "8c", 0.25, 0.25, 0.25], ["Zn", "4a", 0, 0, 0], ["Fe", "4b", 0.5, 0.5, 0.5], ["O", "24e", 0.2609, 0, 0]], "relaxed_in": "r²SCAN+U (U = 2.5 eV on Fe)", "starting_structure": "a calculated one from the Open Quantum Materials Database"}, "ground_state": {"method": "r²SCAN+U", "program": "dft", "energy_above_hull_meV_per_atom": 79, "magnetic_order": "ferromagnetic"}, "notes_on_the_results": {"notes": ["With 2% less and more volume (steps of 0.02 in ln V), and the shape and atoms relaxed, in the same magnetic order, the pressure changes by +2.95 and −2.68 GPa, which is a bulk modulus of 141 GPa.", "The integral of the spin density's size, which is 0.44 μB per atom, changes by −1.29% when squeezed and by +1.29% when stretched, so d ln m/d ln V is 0.64. The net moment changes by −0.002 and 0.000 μB per formula unit.", "The remaining notes are on the crystal's structure and ground state.", "The Fe ions lie on a symmetry axis and, by a rough count from the net moment, may have their d level partly filled. Uniform strains that split it led to no clearly lower state, but no run started from a Jahn–Teller distortion that alternates from ion to ion. So r²SCAN+U could have missed a gap that needs such a distortion, or an order of the orbitals or charges.", "The crystal comes out as a metal with its U, which suits insulators: a U favours moments, and an order of charges or orbitals that would open a gap can be missed."]}, "run_times": {"this_property": ["r²SCAN+U relaxation in a fixed cell, 3 runs (10 atoms, 9×9×9 k-mesh, spin-polarised, 3 steps): 12 to 20 s each on 16 vCPUs (Intel Xeon), summing to 45 s."]}}